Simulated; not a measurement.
{"material": "Al0.67Sc0.33N with B on 16.7% of the cation sites, as a (0001) film at -2% biaxial strain", "series": ["Wurtzites with 8 B on cation sites, in a cell of 48 formula units, as a film at -2% strain: the host changes", "Al0.67Sc0.33N with n B on cation sites, in a cell of 48 formula units, as a film at -2% strain: the number n changes", "Al0.67Sc0.33N with 8 B on cation sites, in a cell of 48 formula units, as a film: the strain changes", "Al0.67Sc0.33N with 8 X on cation sites, in a cell of 48 formula units, as a film at -2% strain: the element X changes"], "method": "Plane-wave PAW DFT in our DFT code, with static nuclei, in a neutral periodic cell of 48 formula units, Al24Sc16B8N48. Structures were searched with the learned potential PET-MAD, which also proposed the steps, and relaxed on r²SCAN+rVV10's forces at the k-point (¼, ¼, ¼). Values in r²SCAN, PBEsol and LDA are each relaxed again in that functional, on its own lattice, and HSE06's are single points on the r²SCAN+rVV10 structures. Energies, gaps and charges are taken on four k-points that include Γ, after a search for lower electronic states, which also tries spin in the main method, and in the others if the gap is narrow. A gap is between the last filled and the first empty level there, a defect's included. The smooth cutoff is centred at 570 eV, or 510 eV in HSE06. The film is a bulk cell with no surfaces, whose plane is held at this strain from the same composition's stress-free wurtzite phase (positive is tensile). Its height is free. The cations are in one fixed quasi-random arrangement. Coordinations are Hoppe's effective ones, with their weighted bond lengths. The dopants' and vacancies' sites aren't searched again in the reversed state, so it can differ in energy. Uniform reversal is a climbing elastic band on which the columns of atoms along c are held in step. The atoms are otherwise free. A barrier is its top over the starting state. That top wasn't tested for a second unstable direction, so a lower way may lie beside it. The polarisation is half the charge that a reversal moves along c, by Berry phases. Those phases, and the images' and the reversed state's energies, are at (¼, ¼, ¼). The steepest slope is the field along c at which the band's own path would run downhill throughout. Nothing is relaxed in a field, so it only estimates the intrinsic coercive field. Real films switch by nuclei and moving walls, at lower fields. The free path holds no atoms, and its barrier depends on the cell's size. It was searched with PET-MAD, on which its way between the saddles rests. The other methods have only the saddle that is highest in the main one.", "known_errors": ["The checks against measurements give mean differences, for r²SCAN+rVV10 unless another method is named. Our marks were set beforehand. A value's is in brackets, and changes between compositions or stresses have to be within 50% of their size, with 80% going the right way.", "The polarisation, against the remanent one of AlScN, AlBN, AlYN, AlGdN, GaScN and ZnMgO films: 7% off on 15 values (mark 10%); the changes are 37% off; 6 of 6 go the right way. This met our marks.", "The steepest slope of a uniform reversal's energy against its polarisation, in stress-free cells, against alloy films' coercive fields: 4.0 times as large on 9 values (mark 50%). This missed our marks. In clamped AlScN it's 6 times. Films switch by nuclei and moving walls.", "That slope's relative changes, against those of coercive fields: the changes are 39% off; 12 of 14 go the right way. This met our marks.", "Barriers have no measured values. Other dopants weren't checked, nor the effects of vacancies.", "VASP's r²SCAN+rVV10 differs by 1% on 6 barriers (of 228 meV per formula unit on average).", "In undoped crystals, on 24 barriers (of 409 meV per formula unit on average), the differences from the RPA are 3% for r²SCAN+rVV10, 4% for r²SCAN, 8% for PBEsol, 4% for LDA and 2% for HSE06.", "The free path is searched twice, the second time harder, and the lower sound one is kept. ", "Our DFT code warns that the Berry phases' mesh is coarse, but 2×2×4 k-points changed 7 polarisations by 0.2% at most.", "Another quasi-random arrangement of the dopants changed 12 uniform barriers by 4% on average, and 19 meV per formula unit at most."], "starting_state": {"r²SCAN+rVV10": {"a_A": 3.154, "c_A": 4.955, "c_over_a": 1.571, "mean_u": 0.3994, "least_and_most_buckling_of_a_column_A": [-0.13, 0.8], "volume_per_cation_site_A3": 21.34, "by_element": {"Al": {"coordination": 4.0, "bond_A": 1.884, "bader_charge_e": 2.5}, "Sc": {"coordination": 4.0, "bond_A": 2.074, "bader_charge_e": 1.88}, "B": {"coordination": 3.2, "bond_A": 1.533, "bader_charge_e": 2.24}, "N": {"coordination": 2.8, "bond_A": 1.773, "bader_charge_e": -2.25}}, "mean_stress_in_the_plane_GPa": -6.3}, "gap_eV": {"r²SCAN+rVV10": 2.53, "HSE06": 3.38}}, "uniform_reversal": {"by the layered hexagonal structure": {"motion": "Each buckled layer flattens, and buckles the other way.", "barrier_meV_per_formula_unit": {"r²SCAN+rVV10": 291.6, "r²SCAN": 295.6, "PBEsol": 264.6, "LDA": 266.3, "HSE06": 293.2}, "polarisation_uC_per_cm2": {"r²SCAN+rVV10": 113.2, "r²SCAN": 113.5, "PBEsol": 111.4, "LDA": 112.3}, "steepest_slope_as_a_field_there_and_back_MV_per_cm": {"r²SCAN+rVV10": [33.5, 25.2], "r²SCAN": [34.2, 26.6], "PBEsol": [30.5, 23.0], "LDA": [30.6, 23.7]}, "reversed_state's_energy_meV_per_formula_unit": {"r²SCAN+rVV10": 24.5, "r²SCAN": 22.1, "PBEsol": 29.9, "LDA": 33.1}, "r²SCAN+rVV10": {"anions'_mean_travel_against_the_cations_A": 1.024, "effective_charge_of_an_anion_over_that_travel_e": -2.95, "images": {"charge_switched_uC_per_cm2": [0.0, 3.3, 10.6, 25.8, 51.7, 80.8, 111.0, 147.9, 181.6, 207.7, 220.3, 224.4, 226.5], "energy_meV_per_formula_unit": [0.0, 5.3, 33.4, 99.4, 194.7, 267.3, 291.3, 257.5, 169.4, 83.2, 46.2, 30.8, 24.5], "largest_force_left_eV_per_A": 0.07}}, "top": {"r²SCAN+rVV10": {"a_A": 3.154, "c_A": 4.772, "c_over_a": 1.513, "mean_u": 0.501, "least_and_most_buckling_of_a_column_A": [-0.45, 0.36], "volume_per_cation_site_A3": 20.55, "by_element": {"Al": {"coordination": 3.4, "bond_A": 1.843, "bader_charge_e": 2.5}, "Sc": {"coordination": 4.0, "bond_A": 2.04, "bader_charge_e": 1.86}, "B": {"coordination": 2.8, "bond_A": 1.485, "bader_charge_e": 2.24}, "N": {"coordination": 2.5, "bond_A": 1.728, "bader_charge_e": -2.24}}, "mean_stress_in_the_plane_GPa": -18.2}, "gap_eV": {"r²SCAN+rVV10": 1.82, "HSE06": 2.61}}}}, "lowest_free_path_found": {"search": "PET-MAD relaxed 10 paths, towards 1 reversed state. The one that was kept, by its r²SCAN+rVV10 top, began as the route by the layered hexagonal structure, taken by single columns. It has 16 high summits in PET-MAD, of which r²SCAN+rVV10 refined 2.", "barrier_meV_per_formula_unit": {"r²SCAN+rVV10": 55.8, "r²SCAN": 56.3, "PBEsol": 52.9, "LDA": 53.2, "HSE06": 57.8}, "PET-MAD": {"deepest_well_on_the_way_under_both_polar_states_meV_per_formula_unit": 29}, "r²SCAN+rVV10": {"barrier_eV_per_cell": 2.68, "barrier_over_the_lowest_uniform_one": 0.19, "columns_at_the_top": {"under a fifth of the way": 0, "on their way": 2, "over four fifths of the way": 22}}, "top": {"r²SCAN+rVV10": {"a_A": 3.154, "c_A": 5.0, "c_over_a": 1.585, "mean_u": 0.5929, "least_and_most_buckling_of_a_column_A": [-0.78, 0.19], "volume_per_cation_site_A3": 21.53, "by_element": {"Al": {"coordination": 3.9, "bond_A": 1.89, "bader_charge_e": 2.49}, "Sc": {"coordination": 4.0, "bond_A": 2.078, "bader_charge_e": 1.87}, "B": {"coordination": 3.2, "bond_A": 1.552, "bader_charge_e": 2.23}, "N": {"coordination": 2.9, "bond_A": 1.788, "bader_charge_e": -2.24}}, "mean_stress_in_the_plane_GPa": -2.4}, "gap_eV": {"r²SCAN+rVV10": 2.53, "HSE06": 3.38}}}, "changes": {"from": "Al0.67Sc0.33N with B on 16.7% of the cation sites, as a (0001) film at 0% biaxial strain", "the barrier to uniform reversal by the layered hexagonal structure, in meV per formula unit": {"r²SCAN+rVV10": 61.6, "r²SCAN": 60.2, "PBEsol": 63.7, "LDA": 66.0, "HSE06": 60.0, "methods_agree_on_the_sign": "yes"}, "the barrier on the lowest free path found, in meV per formula unit": {"r²SCAN+rVV10": -9.5, "r²SCAN": -3.6, "PBEsol": -0.4, "LDA": -5.1, "HSE06": -4.9, "methods_agree_on_the_sign": "too close to tell"}, "the polarisation that reverses by the layered hexagonal structure, in μC/cm²": {"r²SCAN+rVV10": 11.1, "r²SCAN": 10.5, "PBEsol": 12.4, "LDA": 13.3, "methods_agree_on_the_sign": "yes"}}, "r²SCAN+rVV10_structure_at_the_top_by_the_layered_hexagonal_structure": {"cell_A": [[9.461, 0.0, 0.0], [0.0, 10.925, 0.0], [0.0, 0.0, 9.543]], "fractional_positions": {"Al": "0.0019 0.0233 0.9407; 0.1672 0.2567 0.9822; 0.9981 0.1641 0.2088; 0.9970 0.0231 0.5021; 0.9849 0.2034 0.7330; 0.1583 0.9304 0.2153; 0.9889 0.4810 0.5200; 0.9680 0.6645 0.7134; 0.1589 0.9206 0.7201; 0.3286 0.1625 0.2163; 0.5121 0.4061 0.2367; 0.4993 0.2408 0.4838; 0.3436 0.5025 0.9797; 0.5092 0.7257 0.9491; 0.5124 0.9191 0.2210; 0.5257 0.7548 0.4970; 0.5284 0.9089 0.7259; 0.8233 0.2671 0.9969; 0.6681 0.1579 0.2134; 0.8323 0.2465 0.4445; 0.6757 0.1755 0.7437; 0.8419 0.9143 0.2578; 0.6864 0.4971 0.4994; 0.8309 0.9172 0.6960", "Sc": "0.1671 0.4192 0.2350; 0.0118 0.4747 0.9222; 0.1461 0.7573 0.9701; 0.1339 0.7487 0.4583; 0.3513 0.9868 0.9627; 0.4960 0.2596 0.9747; 0.3426 0.9948 0.4774; 0.3149 0.1655 0.7299; 0.5148 0.4276 0.7248; 0.3258 0.6725 0.2237; 0.3399 0.4974 0.4743; 0.3221 0.6717 0.7180; 0.6916 0.9929 0.9729; 0.8562 0.4388 0.2298; 0.8298 0.7428 0.9763; 0.6749 0.6678 0.2284", "B": "0.1577 0.2493 0.4776; 0.1961 0.3918 0.6792; 0.0055 0.6854 0.2036; 0.6784 0.0049 0.4852; 0.8204 0.4329 0.7487; 0.6637 0.4995 0.9868; 0.8232 0.6903 0.4781; 0.6837 0.6633 0.7468", "N": "0.9958 0.0066 0.2304; 0.1636 0.2356 0.2011; 0.0181 0.1895 0.4811; 0.1575 0.3878 0.4981; 0.9987 0.0262 0.7125; 0.1506 0.2897 0.7578; 0.9893 0.1898 0.9600; 0.1924 0.4167 0.0112; 0.0319 0.5590 0.2541; 0.1376 0.7662 0.2107; 0.9533 0.6557 0.5168; 0.1496 0.9251 0.4861; 0.9630 0.4925 0.7157; 0.1317 0.7544 0.7216; 0.9961 0.6410 0.9811; 0.1595 0.9375 0.9493; 0.3394 0.9957 0.2284; 0.4978 0.2408 0.2306; 0.3025 0.1859 0.4862; 0.5246 0.4072 0.4946; 0.3455 0.9752 0.7173; 0.5028 0.2448 0.7308; 0.3214 0.1637 0.9614; 0.5209 0.4402 0.9698; 0.3557 0.4934 0.2538; 0.5000 0.7611 0.2345; 0.3410 0.6884 0.4812; 0.5498 0.9244 0.4961; 0.3005 0.4842 0.7077; 0.5391 0.7253 0.7127; 0.3341 0.6651 0.9637; 0.5249 0.8847 0.9518; 0.6781 0.9929 0.2054; 0.8337 0.2470 0.2225; 0.6665 0.1442 0.4675; 0.8375 0.4114 0.4424; 0.6808 0.0111 0.7441; 0.8164 0.2912 0.7235; 0.6732 0.1743 0.9846; 0.7999 0.4302 0.9613; 0.6653 0.4907 0.2173; 0.8675 0.7499 0.2139; 0.6860 0.6652 0.4493; 0.8213 0.9453 0.4856; 0.7009 0.5241 0.7039; 0.8039 0.7490 0.7421; 0.6595 0.6309 0.9660; 0.8719 0.9152 0.9677"}}, "run_times": ["one route's r²SCAN+rVV10 relaxations and elastic bands in our DFT code, with starts and steps from PET-MAD (96 atoms): 715 s on 8 vCPUs (AMD EPYC).", "a search for paths with PET-MAD, and its r²SCAN+rVV10 saddles in our DFT code, 2 runs (96 atoms): 7,149 to 9,351 s each on 8 vCPUs (AMD EPYC, Intel Xeon).", "r²SCAN+rVV10 single points in our DFT code, with a search for lower electronic states and Bader charges (96 atoms): 373 s on 8 vCPUs (AMD EPYC).", "the phases, bands and saddle relaxed again in r²SCAN, in our DFT code, with steps from PET-MAD (96 atoms): 547 s on 8 vCPUs (AMD EPYC).", "r²SCAN single points in our DFT code, with a search for lower electronic states (96 atoms): 183 s on 8 vCPUs (AMD EPYC).", "the phases, bands and saddle relaxed again in PBEsol, in our DFT code, with steps from PET-MAD (96 atoms): 520 s on 8 vCPUs (AMD EPYC).", "PBEsol single points in our DFT code, with a search for lower electronic states (96 atoms): 78 s on 8 vCPUs (Intel Xeon).", "the phases, bands and saddle relaxed again in LDA, in our DFT code, with steps from PET-MAD (96 atoms): 659 s on 8 vCPUs (AMD EPYC).", "LDA single points in our DFT code, with a search for lower electronic states (96 atoms): 41 s on 8 vCPUs (AMD EPYC).", "HSE06 single points in our DFT code, with a search for lower electronic states (96 atoms): 1,341 s on 16 vCPUs (Intel Xeon).", "r²SCAN+rVV10 single points in our DFT code, with a search for lower electronic states and Berry phases (96 atoms): 1,215 s on 8 vCPUs (Intel Xeon).", "r²SCAN single points in our DFT code, with a search for lower electronic states and Berry phases (96 atoms): 363 s on 8 vCPUs (AMD EPYC).", "PBEsol single points in our DFT code, with a search for lower electronic states and Berry phases (96 atoms): 86 s on 8 vCPUs (AMD EPYC).", "LDA single points in our DFT code, with a search for lower electronic states and Berry phases (96 atoms): 232 s on 8 vCPUs (Intel Xeon)."]}